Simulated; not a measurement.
{"formula": "La2MgWO6", "space_group": "P-1", "property": "effective masses", "method": {"name": "r²SCAN+U without spin–orbit coupling or phonons, as the bare bands' conductivity masses, averaged over each edge's carriers at 300 K", "program": "The DFT code and BoltzTraP2 26.3.1"}, "notes": ["A carrier's mass is the harmonic mean over directions.", "The distance to the next band is the least at one k-point, among the states within 0.1 eV of the edge.", "Spin–orbit coupling on its heavy atoms can change the masses markedly.", "The moments are held in their order, which a real crystal may have lost at 300 K. Another order, even of nearly the same energy, can halve or double a heavy mass.", "These masses can depend strongly on the U, and with the same U two codes differed by a quarter in one of our tests. Real carriers in such a crystal may hop as small polarons, which are left out.", "The remaining notes are on the crystal's structure and ground state.", "The gap in r²SCAN+U may be too narrow, but a U on Mo or W can also open a gap in a crystal that is really a metal.", "The magnetic orders were compared without spin–orbit coupling, which is strong on W, and can change which is lowest.", "r²SCAN+U can choose the wrong magnetic order, or give one to a crystal that really has none."], "caution": "Some of these results are doubtful; see the notes after them.", "structure": {"cell": {"a": 5.553, "b": 5.602, "c": 5.624, "alpha": 61.64, "beta": 61.52, "gamma": 60.45}, "sites": [["La", "2i", 0.2486, 0.2612, 0.237], ["Mg", "1a", 0, 0, 0], ["W", "1h", 0.5, 0.5, 0.5], ["O", "2i", 0.19, 0.3081, 0.8019], ["O", "2i", 0.2507, 0.8393, 0.6523], ["O", "2i", 0.3184, 0.7055, 0.1858]], "relaxed_in": "r²SCAN+U (U = 3 eV on W)", "starting_structure": "a calculated one from the Alexandria database"}, "values": {"electron_mass_mₑ": 5.0, "electron_masses_by_direction_mₑ": {"at 2° from c": 2.2, "at 15° from the normal to the bc plane": 8.3, "at 19° from [11−1]": 31}, "electron_density_of_states_mass_mₑ": 5.3, "effective_density_of_conduction_states_at_300_K_per_cm3": 3e+20, "distance_to_the_next_conduction_band_of_its_spin_eV": 0.63, "hole_mass_mₑ": 9.3, "hole_masses_by_direction_mₑ": {"at 18° from [1−1−1]": 5.8, "at 19° from [01−1]": 11, "at 15° from a": 18}, "hole_density_of_states_mass_mₑ": 7.1, "effective_density_of_valence_states_at_300_K_per_cm3": 4.8e+20, "distance_to_the_next_valence_band_of_its_spin_eV": 0.02}, "ground_state": {"method": "r²SCAN+U", "program": "dft", "energy_above_hull_meV_per_atom": 40, "magnetic_order": "antiferromagnetic"}, "notes_on_the_results": {"notes": ["The magnetic cell is twice as large as the crystal's primitive cell. That folds the bands, so the next band can be the same one, brought from another wavevector.", "The remaining notes are on the crystal's structure and ground state.", "The lowest calculated mixture of competing phases rests on the fitted energy of W, with which that metal's compounds are usually off by 0.1 eV for each of its atoms, and seldom by over 0.3. Alloys and other metal-rich compounds of W are left out in r²SCAN+U, and one of them might lower the mixture."], "on_the_method": {"known_error": "We have no test on magnets or on bands as narrow as its electrons' and holes', whose masses depend strongly on the functional and the U, and whose real carriers often hop as small polarons."}}, "run_times": {"this_property": ["r²SCAN+U single point with band energies, 5 runs (20 atoms, 196 k-points, spin-polarised): from 30 s (bands at 44 k-points) to 88 s (bands at 320 k-points) on 16 vCPUs (AMD EPYC), summing to 4.7 min.", "BoltzTraP2, band interpolation and Boltzmann transport (20 atoms, 6 bands, 412 irreducible k-points): 6 s on 4 vCPUs (AMD EPYC).", "Together these used 76 vCPU-minutes."]}}